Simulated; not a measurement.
{"formula": "FrMnF3", "space_group": "Pm-3m", "property": "relaxed structure and formation energy", "method": {"name": "r²SCAN+U (U = 1.7 eV on Mn)", "program": "dft", "known_error": "On oxides and halides with a U in our tests, it missed measured formation enthalpies by 0.03 eV per atom and volumes by 1% on average."}, "notes": ["DFT took every step of the relaxation. No distortion of lower symmetry was looked for, except any that an order of spins or orbitals brings, so the crystal may be unstable against one.", "The values with spin–orbit coupling rest on a further run, with no atom moved and the spins started along c. All the others leave it out.", "The hull is built from a list of measured and predicted phases of these elements, in the same method. Most of those were relaxed by a learned potential and then loosely by DFT, which in a few left the potential's cell as it was.", "The energies of the metals with a U, and of O₂, F₂ and Cl₂, each have a shift that is fitted to measured formation enthalpies.", "In our tests on fluorides of Cr and Co, the method favoured the metal's higher valence by about 0.2 eV per metal atom, which bears on the energy above the hull.", "The formation energy is relative to bcc Fr (a calculated form, as the solid has never been made), Mn's fitted energy and F₂'s fitted energy.", "Nearly all the compounds of Fr from which the hull is built are copies of like elements' compounds, so a missing competing phase is likelier than usual.", "Francium has no stable isotope, so this crystal is radioactive.", "Its gap is called direct or indirect in the zone of the magnetic cell, which is twice as large as the crystal's primitive cell and folds its bands.", "In our tests on five chlorides and bromides, the gap in r²SCAN with a U was up to 1.5 eV too narrow. We have tested no fluoride, whose gap may be several eV too narrow.", "r²SCAN+U can choose the wrong magnetic order, or give one to a crystal that really has none."], "values": {"formation_energy_eV_per_atom": -2.954, "energy_above_hull_meV_per_atom": 19, "band_gap_eV": 4.87, "gap_is_direct": false, "least_direct_gap_eV": 4.93, "density_g_per_cm3": 6.6, "volume_Å3_per_atom": 16.85, "magnetic_order": "antiferromagnetic", "kind_of_order_is_decided_in_this_method": true, "net_moment_μB_per_formula_unit": 0.0, "formation_energy_with_spin_orbit_eV_per_atom": -2.955, "band_gap_with_spin_orbit_eV": 4.88, "dimensions_of_bonding": 3, "is_polar": false, "nearest_neighbours_Å": {"Mn–F": 2.19, "Fr–F": 3.1}, "neighbours": {"Fr": "12 F at 3.10 Å [FrF₁₂ cuboctahedron]", "Mn": "6 F at 2.19 Å [MnF₆ octahedron]", "F": "2 Mn at 2.19 Å (180° apart) and 4 Fr at 3.10 Å"}, "shortest_distances_of_other_pairs_Å": {"Fr–Mn": 3.8}, "lowest_mixture_of_other_formulas": [{"formula": "Fr4Mn3F10", "space_group": "I4/mmm", "share_of_atoms": 0.85, "formation_energy_eV_per_atom": -2.952, "structure_is_by_analogy": true}, {"formula": "MnF2", "space_group": "P4_2/mnm", "share_of_atoms": 0.15, "formation_energy_eV_per_atom": -2.953, "structure_is_from": "the Materials Project"}], "energy_above_that_mixture_meV_per_atom": -2}, "structure": {"cell": {"a": 4.384}, "sites": [["Fr", "1a", 0, 0, 0], ["Mn", "1b", 0.5, 0.5, 0.5], ["F", "3c", 0, 0.5, 0.5]], "relaxed_in": "r²SCAN+U (U = 1.7 eV on Mn)", "before_relaxation": {"source": "a guess, made by putting other elements into another crystal's structure, with its cell estimated from like compounds, by learned potentials and a fit to DFT's volumes", "space_group": "Pm-3m", "cell": {"a": 4.385}, "sites": [["Fr", "1a", 0, 0, 0], ["Mn", "1b", 0.5, 0.5, 0.5], ["F", "3c", 0, 0.5, 0.5]]}}, "notes_on_the_results": {"notes": ["Through its 6 F, Mn shares corners with 6 Mn (Mn–F–Mn 180°). That count leaves out Fr.", "The crystal lies 19 meV per atom above another structure of this formula, one built by analogy with a form of CsMnF₃, in space group P6_3/mmc. That structure has a formation energy of −2.973 eV per atom and 17.5 Å³ per atom, and is listed with 30 atoms in its primitive cell. On its own mesh of k-points, that structure's gap is 4.4 eV in r²SCAN+U (a full calculation may find another magnetic order, and a gap that differs by about 1 eV).", "The relaxed crystal is itself among the listed phases, one built by analogy.", "Occupations of the d shells' natural orbitals, out of 1 for each spin, with U = 1.7 eV on Mn: Mn, majority 1.00 × 3, 0.99 × 2 and minority 0.07 × 2, 0.02 × 3."]}, "run_times": {"relaxation_and_ground_state": ["r²SCAN+U single point, 10 runs (spin-polarised): from 7 s (5 atoms, 108 k-points) to 17 s (10 atoms, 6×6×6 k-mesh) on 4 vCPUs (Intel Xeon), summing to 1.9 min.", "r²SCAN+U relaxation (5 atoms, 108 k-points, spin-polarised, 3 steps): 13 s on 4 vCPUs (Intel Xeon).", "r²SCAN+U single point with band energies, 3 runs (10 atoms, spin-polarised): from 12 s (4×4×4 k-mesh, bands at 9 k-points) to 21 s (6×6×6 k-mesh, bands at 32 k-points) on 4 vCPUs (Intel Xeon), summing to 50 s.", "r²SCAN+U+SOC single point with band energies (10 atoms, 4×4×4 k-mesh, bands at 9 k-points): 2.7 min on 4 vCPUs (Intel Xeon).", "Together these used 22 vCPU-minutes."]}}